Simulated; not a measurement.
{"formula": "Y2Zr2N3", "space_group": "C2/m", "property": "plasma frequency and Fermi velocity", "method": {"name": "r²SCAN", "program": "The DFT code and BoltzTraP2 26.3.1", "known_error": "In our tests on 28 metals, its plasma frequencies missed the measured ones by 13% in the median and were mostly too high, most of all in the magnets Fe and FeSn, at 1.7 and 2.6 times the measured."}, "notes": ["BoltzTraP2 interpolated the bands from 4225 irreducible k-points. The sums over the Fermi surface are at 300 K, without spin–orbit coupling. The plasma frequency is Drude's, unscreened. All electrons are taken to have one mean free path λ, which isn't calculated. Correlations that make electrons heavier are left out."], "values": {"plasma_frequency_eV": 2.71, "rms_fermi_velocity_1e5_m_per_s": 3.65, "resistivity_times_mean_free_path_1e-16_ohm_m2": 26.1, "lowest_plasma_frequency_eV": 2.4, "highest_plasma_frequency_eV": 3.07, "resistivity_times_mean_free_path_along_best_axis_1e-16_ohm_m2": 21.9, "resistivity_times_mean_free_path_along_worst_axis_1e-16_ohm_m2": 32.5}, "structure": {"cell": {"a": 11.471, "b": 3.399, "c": 5.756, "beta": 105.05}, "sites": [["Y", "4i", 0.3799, 0, 0.1436], ["Zr", "4i", 0.1407, 0, 0.3518], ["N", "2a", 0, 0, 0], ["N", "4i", 0.2511, 0, 0.742]], "relaxed_in": "r²SCAN", "starting_structure": "a calculated one from the Alexandria database"}, "ground_state": {"method": "r²SCAN", "program": "dft", "energy_above_hull_meV_per_atom": 42, "magnetic_order": "none"}, "notes_on_the_results": {"notes": ["The plasma frequency is 3.07 eV along b, 2.60 at 18° from a and 2.40 at 18° from the normal to the ab plane, with a root mean square of 2.71.", "The resistivity times λ is 21.9 × 10⁻¹⁶ Ω m² along b, 26.0 at 13° from a and 32.5 at 13° from the normal to the ab plane, with a harmonic mean of 26.1."]}, "run_times": {"this_property": ["r²SCAN single point with band energies, 8 runs (7 atoms, 432 k-points): from 6 s (bands at 516 k-points) to 19 s (bands at 2,113 k-points) on 16 vCPUs, summing to 81 s.", "BoltzTraP2, band interpolation and Boltzmann transport, 3 runs (7 atoms, 3 bands): from 2 s (205 irreducible k-points) to 9 s (1,429 irreducible k-points) on 4 vCPUs (AMD EPYC), summing to 15 s.", "BoltzTraP2, band interpolation and Boltzmann transport (7 atoms, 3 bands, 4,225 irreducible k-points): 39 s on 32 vCPUs (Intel Xeon).", "Together these used 43 vCPU-minutes."]}}